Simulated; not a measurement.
{"series": "Scattering at Ir(110), with about 8 annealed adsorbed atoms on each nm²", "what_changes": "the element", "about": "These values are gathered from the members' own records, and the series may have further members that aren't given here. A pair of members is compared in the methods that have both. The methods disagree on it if two put it in opposite orders, each by more than any stated margin, and it's otherwise too close to tell if one is within that margin. Signs are counted likewise. A percentage is null where the mean size is within the margin. Agreement between methods doesn't show that they're right.", "quantities": [{"quantity": "drift_lost", "methods_and_checks": ["Plane-wave PAW DFT in the DFT code gave the probabilities with which the face reflects each Bloch state at the Fermi level of a half-infinite crystal into each other one. Boltzmann's equation then gave what that costs a current along the face, with the crystal's own band velocities and one mean free path for all states. Nothing is fitted. Structures were relaxed in r²SCAN (with rVV10 under a sheet), in cells about 1 nm wide, but for steps and ordered layers. A learned potential first relaxed any defects and roughness, and annealed or melted any cover that was laid at random, which may have ordered. All methods share those structures. Faces and their endings were chosen by their geometry, and not by their energies. drift_lost is 0 for a face that keeps every electron's velocity along it, and 1 for a diffuse one, and it passes 1 where electrons are turned back. One minus it is the specularity that gives a thick film the same resistivity under Fuchs' boundary condition on this crystal's own Fermi surface. That isn't the one that the free-electron formula would fit, nor the share that keeps its wavevector. The added resistivity times the thickness is for one such face on a film that is much thicker than the mean free path, and doesn't depend on that path. Both are means over the current's directions in the face, unless one is named. A point defect's cross-section is the rise in drift_lost over the flat bare face's, times the area for each defect. The atoms are frozen. Left out are roughness on scales beyond the cell, any conduction by surface states or by a covering layer itself, collisions while an electron lingers at the face, and a thin film's own quantised bands. This method missed its lab check. The main method differed from 14 measured rises in resistivity of thin single-crystal films, of 6 elemental metals, by a factor of 1.8 on average (all too low), with a guessed roughness or cover and the other face diffuse. In the one magnet it was over fourfold too low. It differed from 12 measured effects of covering or roughening a face by a factor of 2.0 on average, and on differences between one metal's covers did hardly better than predicting none. Nearly all of those measurements are from one laboratory. No compound has a firm check. Earlier calculations of scattering at faces missed too. For adsorbates in eight small cells, a cutoff of 570 eV, a thicker slab and a denser self-consistent mesh each moved drift_lost by at most 1.5%, four times the summed k-points by at most 3% (but one bare face's by 7%), and a deeper and finer relaxation by at most 6%. Cells 1.5 times as wide moved it by at most 3% for four rough faces and by +13% for an oxidised one, and raised four lone adsorbates' cross-sections by 0 to 23%. A smearing of 0.2 eV can itself change a face's reflections. Quantum wave packets, in tight-binding models fitted to DFT, were run on wide unrelaxed films 4 to 10 nm thick, with a lifetime of 15 fs. Their rise over the bulk's resistivity was the following multiple of this model's for the same finite film: 1.07 to 1.4 for rough Cu(111) and Cu(100), 1.4 to 1.6 for rough Rh(111), 1.6 to 2.4 for rough Mo(100), 0.8 to 0.9 for flat Cu(111), 1.2 to 1.3 for flat Rh(111), and 1.6 to 1.9 for flat Mo(100). On flat Cu(100) they gave a rise of 2 to 4%, where this model gives under 0.5%."], "members": [{"member": "flat and bare", "r²SCAN": 0.477, "PBEsol": 0.488, "LAK": 0.484, "PBEsol+SOC": 0.436}, {"member": "about 8 O atoms on each nm², laid at random and annealed", "note": "Its two samples' drift_lost differs by 0.09.", "r²SCAN": 0.574, "PBEsol": 0.568, "LAK": 0.586, "PBEsol+SOC": 0.57}], "agreement": {"margin": 0.02, "all methods": {"on_each_member's_sign": {"agree": 2, "disagree": 0}, "on_each_pair's_order": {"agree": 1, "disagree": 0}}, "PBEsol against r²SCAN": {"on_each_member's_sign": {"agree": 2, "disagree": 0}, "on_each_pair's_order": {"agree": 1, "disagree": 0}, "mean_difference": 0.0025, "mean_absolute_difference_as_percent_of_the_mean_size": 1.6, "mean_absolute_difference_in_changes_between_members_as_percent_of_their_mean_size": 17.5}, "LAK against r²SCAN": {"on_each_member's_sign": {"agree": 2, "disagree": 0}, "on_each_pair's_order": {"agree": 1, "disagree": 0}, "mean_difference": 0.0095, "mean_absolute_difference_as_percent_of_the_mean_size": 1.8, "mean_absolute_difference_in_changes_between_members_as_percent_of_their_mean_size": 5.2}, "PBEsol+SOC against r²SCAN": {"on_each_member's_sign": {"agree": 2, "disagree": 0}, "on_each_pair's_order": {"agree": 1, "disagree": 0}, "mean_difference": -0.0225, "mean_absolute_difference_as_percent_of_the_mean_size": 4.3, "mean_absolute_difference_in_changes_between_members_as_percent_of_their_mean_size": 38.1}}}]}